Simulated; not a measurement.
{"formula": "Ag2ZrTeO6", "space_group": "R-3", "property": "Bader charges", "method": {"name": "r²SCAN, with Bader's analysis of the density", "program": "our DFT code", "known_error": "In our tests on over 100 crystals, our DFT code's and VASP's mean charges of an element differed by 0.01 e in the median, and by about 0.3 e at most, in perchlorates, where our DFT code's match a calculation with all the electrons."}, "notes": ["A Bader charge is not an oxidation state: in a salt it's usually smaller, and in an alloy it also counts how the atoms share the space.", "Our own script averages the atoms' charges, and gives any maximum of the density on a bond between two like atoms of a non-metal or metalloid to those atoms.", "The values leave out spin–orbit coupling.", "The remaining notes are on the crystal's structure and ground state.", "r²SCAN puts Cu's and Ag's filled d levels too high, so such a compound's gap is typically 0.8 to 1.5 eV too narrow, and can close."], "structure": {"cell": {"a": 5.553, "c": 13.817}, "sites": [["Ag", "6c", 0, 0, 0.2497], ["Zr", "3a", 0, 0, 0], ["Te", "3b", 0, 0, 0.5], ["O", "18f", 0.0159, 0.438, 0.2467]], "relaxed_in": "r²SCAN", "starting_structure": "a calculated one, made by putting other elements into a structure from the Materials Project or the Crystallography Open Database and relaxing it with the learned potential PET-OMat"}, "values": {"mean_charges_e": {"Ag": 0.69, "Zr": 2.73, "Te": 3.51, "O": -1.27}, "mean_basin_volumes_Å3": {"Ag": 16.6, "Zr": 10.0, "Te": 8.2, "O": 11.9}}, "ground_state": {"method": "r²SCAN", "program": "our DFT code", "energy_above_hull_meV_per_atom": 2, "magnetic_order": "none"}, "run_times": {"this_property": ["Our DFT code, r²SCAN single point with Bader charges (10 atoms, 7×7×7 k-mesh): 14 s on 4 vCPUs (AMD EPYC)."]}}